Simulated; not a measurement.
{"formula": "La4N3", "space_group": "R-3m", "property": "relaxed structure and formation energy", "method": {"name": "r²SCAN+rVV10", "program": "dft", "known_error": "On layered crystals in our tests, it missed measured formation enthalpies by 0.08 eV per atom and volumes by 1.9% on average. Its competing phases and elements may have used one too. Put on one zero, their energies agreed within 0.13 meV per atom in nine of ten, but about one magnetic run in fifty ended in another state."}, "notes": ["A learned potential took the relaxation's first steps, and DFT finished it. No distortion of lower symmetry was looked for, except any that an order of spins or orbitals brings, so the crystal may be unstable against one.", "The hull is built from a list of measured and predicted phases of these elements, in the same method. Most of those were relaxed by a learned potential and then loosely by DFT, which in a few left the potential's cell as it was.", "The states at the Fermi level are averaged over about 0.1 eV.", "A label such as La1 counts that element's sites, in the structure's order.", "The formation energy is relative to double hcp La and N₂ molecules.", "Our list of phases has no other structure of this formula, so none was compared."], "caution": "Some of these results are doubtful; see the notes after them.", "values": {"formation_energy_eV_per_atom": -1.39, "energy_above_hull_meV_per_atom": 0, "cohesive_energy_eV_per_atom": 5.86, "band_gap_eV": 0.0, "states_at_fermi_level_per_eV_per_atom": 0.35, "unenhanced_sommerfeld_coefficient_mJ_per_K2_per_mol_of_atoms": 0.83, "density_g_per_cm3": 6.52, "volume_Å3_per_atom": 21.74, "magnetic_order": "ferromagnetic", "kind_of_order_is_decided_in_this_method": false, "net_moment_μB_per_formula_unit": 0.46, "dimensions_of_bonding": 2, "is_polar": false, "nearest_neighbours_Å": {"La–N": 2.46}, "neighbours": {"La1": "3 N at 2.46 Å and 9 La (3 at 3.65 and 6 at 3.72 Å)", "La2": "6 N (3 at 2.60 and 3 at 2.78 Å) and 12 La (3 at 3.64, 3 at 3.65 and 6 at 3.72 Å) [LaN₆ octahedron, angles 84 to 92°]", "N1": "6 La at 2.60 Å", "N2": "6 La (3 at 2.46 and 3 at 2.78 Å)"}, "lowest_mixture_of_other_formulas": [{"formula": "La6N5", "space_group": "C2/m", "share_of_atoms": 0.524, "formation_energy_eV_per_atom": -1.466, "structure_is_from": "Alexandria"}, {"formula": "La3N2", "space_group": "P-3m1", "share_of_atoms": 0.476, "formation_energy_eV_per_atom": -1.292, "structure_is_from": "OQMD"}], "energy_above_that_mixture_meV_per_atom": -7}, "structure": {"cell": {"a": 3.724, "c": 38.005}, "sites": [["La", "6c", 0, 0, 0.1163], ["La", "6c", 0, 0, 0.3719], ["N", "3a", 0, 0, 0], ["N", "6c", 0, 0, 0.2484]], "relaxed_in": "r²SCAN+rVV10", "before_relaxation": {"source": "a calculated one, made by putting other elements into a structure from the Materials Project or the Crystallography Open Database and relaxing it with the learned potential PET-OMat", "space_group": "R-3m", "cell": {"a": 3.752, "c": 37.811}, "sites": [["La", "6c", 0, 0, 0.1167], ["La", "6c", 0, 0, 0.3719], ["N", "3a", 0, 0, 0], ["N", "6c", 0, 0, 0.2475]]}}, "notes_on_the_results": {"notes": ["Through its 3 N, La1 shares edges with 3 La, and corners with 9 La (La–N–La 98 to 170°). Through its 6 N, La2 shares edges with 12 La, and corners with 6 La (La–N–La 170 to 180°).", "The strongest bonds, judged by their lengths, form layers, and the shortest contact between those is La–La at 4.39 Å.", "The relaxed crystal is itself among the listed phases, one from OQMD.", "The magnetic order is undecided, since no order with opposed spins was tried. DFT often gives a metal weak moments that the real one lacks, so this one's may not be real."]}, "run_times": {"relaxation_and_ground_state": ["r²SCAN+rVV10 single point, 5 runs (7 atoms): from 8 s (256 k-points, light settings) to 21 s (256 k-points, spin-polarised, light settings) on 4 vCPUs (AMD EPYC), summing to 68 s.", "r²SCAN+rVV10 single point (7 atoms, 675 k-points, spin-polarised): 16 s on 16 vCPUs (AMD EPYC).", "r²SCAN+rVV10 relaxation, 2 runs (7 atoms, 256 k-points): 8 s (5 steps) and 11 s (spin-polarised, 6 steps) on 16 vCPUs.", "r²SCAN+rVV10 single point with band energies (7 atoms, 675 k-points, bands at 160 k-points, spin-polarised): 21 s on 16 vCPUs (AMD EPYC).", "Together these used 19 vCPU-minutes."]}}